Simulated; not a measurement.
{"formula": "Ba2SrCaAu", "space_group": "P4/mmm", "property": "relaxed structure and formation energy", "method": {"name": "r²SCAN", "program": "dft", "known_error": "On alloys and other crystals with few anions or none in our tests, it missed measured formation enthalpies by 0.05 eV per atom and volumes by 1.5% on average. Its competing phases and elements may have used any of our builds. Put on one zero, their energies agreed within 0.13 meV per atom in nine of ten, but about one magnetic run in fifty ended in another state."}, "notes": ["A learned potential took the relaxation's first steps, and DFT finished it. No distortion of lower symmetry was looked for, except any that an order of spins or orbitals brings, so the crystal may be unstable against one.", "The values with spin–orbit coupling rest on a further run, with no atom moved. All the others leave it out.", "The hull is built from a list of measured and predicted phases of these elements, in the same method. Most of those were relaxed by a learned potential and then loosely by DFT, which in a few left the potential's cell as it was.", "In our tests the cohesive energies of 22 transition metals missed by 0.4 eV per atom on average, and a compound carries its elements' errors in proportion.", "The states at the Fermi level are averaged over about 0.1 eV.", "The formation energy is relative to bcc Ba, fcc Sr (ferromagnetic in r²SCAN, unlike the real metal; the moments lower that metal by about 8 meV per Sr atom), fcc Ca and fcc Au.", "Our list of phases has no other structure of this formula, so none was compared."], "structure": {"cell": {"a": 6.466, "c": 5.96}, "sites": [["Ba", "2e", 0, 0.5, 0.5], ["Sr", "1a", 0, 0, 0], ["Ca", "1c", 0.5, 0.5, 0], ["Au", "1d", 0.5, 0.5, 0.5]], "relaxed_in": "r²SCAN", "before_relaxation": {"source": "a calculated one from the Alexandria database", "space_group": "P4/mmm", "cell": {"a": 6.501, "c": 5.925}, "sites": [["Ba", "2e", 0, 0.5, 0.5], ["Sr", "1a", 0, 0, 0], ["Ca", "1c", 0.5, 0.5, 0], ["Au", "1d", 0.5, 0.5, 0.5]]}}, "values": {"formation_energy_eV_per_atom": -0.333, "energy_above_hull_meV_per_atom": 47, "cohesive_energy_eV_per_atom": 2.61, "band_gap_eV": 0.0, "states_at_fermi_level_per_eV_per_atom": 0.72, "unenhanced_sommerfeld_coefficient_mJ_per_K2_per_mol_of_atoms": 1.69, "density_g_per_cm3": 3.99, "volume_Å3_per_atom": 49.83, "magnetic_order": "none", "formation_energy_with_spin_orbit_eV_per_atom": -0.335, "band_gap_with_spin_orbit_eV": 0.0, "states_at_fermi_level_with_spin_orbit_per_eV_per_atom": 0.75, "dimensions_of_bonding": 3, "is_polar": false, "nearest_neighbours_Å": {"Ca–Au": 2.98, "Ba–Au": 3.23, "Ba–Sr": 4.4}, "neighbours": {"Ba": "2 Au at 3.23 Å (180° apart), 4 Sr at 4.40 Å and 4 Ca at 4.40 Å", "Sr": "8 Ba at 4.40 Å and 4 Ca at 4.57 Å [cuboctahedron]", "Ca": "2 Au at 2.98 Å (180° apart), 8 Ba at 4.40 Å and 4 Sr at 4.57 Å", "Au": "2 Ca at 2.98 Å and 4 Ba at 3.23 Å"}, "lowest_mixture_of_other_formulas": [{"formula": "SrCaAu", "space_group": "Pbca", "share_of_atoms": 0.454, "formation_energy_eV_per_atom": -0.623, "structure_is_from": "Alexandria"}, {"formula": "Ba13Sr2", "space_group": "P-1", "share_of_atoms": 0.365, "formation_energy_eV_per_atom": -0.022, "structure_is_from": "Alexandria"}, {"formula": "Ba3Au", "space_group": "P6_322", "share_of_atoms": 0.111, "formation_energy_eV_per_atom": -0.436, "structure_is_from": "our own calculations"}, {"formula": "Ca7Au3", "space_group": "Pnma", "share_of_atoms": 0.07, "formation_energy_eV_per_atom": -0.596, "structure_is_by_analogy": true}], "energy_above_that_mixture_meV_per_atom": 47}, "notes_on_the_results": {"notes": ["The Ca₇Au₃ in the mixture lies 2 meV per atom below a measured form, which is in space group Pbca (COD 1510484).", "No lower state came from starting with parallel or opposed spins."]}, "run_times": {"relaxation_and_ground_state": ["The learned potential PET-MAD, first guess at the structure, which DFT may not use (5 atoms): 12 s on 4 vCPUs (AMD EPYC).", "r²SCAN single point, 8 runs: from 7 s (5 atoms, 128 k-points, light settings) to 33 s (10 atoms, 64 k-points, spin-polarised, light settings) on 4 vCPUs (AMD EPYC), summing to 3.0 min.", "r²SCAN relaxation (5 atoms, 150 k-points, 5 steps): 20 s on 4 vCPUs (AMD EPYC).", "r²SCAN relaxation (5 atoms, 360 k-points, 4 steps): 9 s on 16 vCPUs (AMD EPYC).", "r²SCAN single point with band energies (5 atoms, 180 k-points, bands at 108 k-points): 16 s on 4 vCPUs (AMD EPYC).", "r²SCAN single point with density of states (5 atoms, 5×5×5 k-mesh, 10×10×10 k-mesh for the density of states): 17 s on 4 vCPUs (AMD EPYC).", "r²SCAN+SOC single point with density of states (5 atoms, 5×5×5 k-mesh, 10×10×10 k-mesh for the density of states): 16 s on 16 vCPUs (AMD EPYC).", "Together these used 23 vCPU-minutes."]}}